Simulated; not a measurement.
{"formula": "ScAuSi", "space_group": "P-62m", "property": "Mössbauer parameters", "of": {"nucleus": "197Au"}, "method": {"name": "r²SCAN", "program": "dft", "known_error": "Those of linear gold(I) were 11 to 38% too small, and those of square-planar gold(III) up to 1.9 mm/s off, most of all where the measured one is near zero."}, "notes": ["Spin–orbit coupling is left out, which can move the gradients at and beside Au. In our tests it moved some heavy elements' by next to nothing, and Bi's in Bi₂Se₃ by over half.", "Where the asymmetry is near 1, the signs and Vzz's axis say little.", "The line was fitted to shifts from −1.47 to +2.45 mm/s, so one outside that range may be further off."], "structure": {"cell": {"a": 6.732, "c": 3.981}, "sites": [["Sc", "3f", 0.4147, 0, 0], ["Au", "3g", 0.7361, 0, 0.5], ["Si", "1a", 0, 0, 0], ["Si", "2d", "1/3", "2/3", 0.5]], "relaxed_in": "r²SCAN", "starting_structure": "a calculated one from the Open Quantum Materials Database"}, "values": {"sites": {"Au": {"isomer_shift_mm_per_s": null, "quadrupole_splitting_mm_per_s": -1.17, "Vzz_1e21_V_per_m2": -9.85, "asymmetry": 0.89, "Vzz_axis": "at right angles to c"}}}, "ground_state": {"method": "r²SCAN", "program": "dft", "energy_above_hull_meV_per_atom": 9, "magnetic_order": "none"}, "notes_on_the_results": {"notes": ["The parameters are for atoms at rest. Velocities are for the γ ray of 77.3 keV. The splitting has the sign of eQVzz, for the ground level's tabulated quadrupole moment Q of +547 mb (Stone, IAEA, INDC(NDS)-0833, 2021).", "At Au the isomer shift comes out as +2.67 mm/s.", "By Löwdin's projections in the DFT code, Au's d orbitals hold 9.56 electrons, and dxy + dx²−y² − (dxz + dyz)/2 − dz² is 0.00, with z along the axis of Vzz. These counts move charge from anions to cations, so they compare only between sites with like neighbours, and to about 0.03 electron. A positive imbalance makes Vzz more positive, but uneven p orbitals, which aren't counted, often outweigh it.", "The isomer shift is against a source in Pt, from the density at the nucleus by a straight line that is fitted to the measured shifts of 12 sites. It misses those by nearly a fifth of their range, so the shift isn't given as a value.", "The remaining notes are on the crystal's structure and ground state.", "The crystal lies 9 meV per atom above another structure of this formula, a measured one (COD 1510292) in space group P-6m2."]}, "run_times": {"this_property": ["r²SCAN single point with electric field gradients (9 atoms, 3,024 k-points): 71 s on 4 vCPUs (Intel Xeon).", "r²SCAN single point with electric field gradients on a coarser k-mesh as a check (9 atoms, 1,600 k-points): 43 s on 4 vCPUs (Intel Xeon).", "r²SCAN single point (9 atoms, 832 k-points): 35 s on 4 vCPUs (Intel Xeon).", "Together these used 9.9 vCPU-minutes."]}}